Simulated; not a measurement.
{"film": "amorphous In₂O₃ (in cells of 150 atoms)", "defect": "one added H", "series": "Added H atoms in amorphous In₂O₃ (in cells of 150 atoms), from site to site", "method": "Plane-wave PAW DFT in our DFT code, at the one k-point (¼, ¼, ¼) and at the film's own fixed lattice. r²SCAN found the structures, with the middle of a smooth cutoff at 330 eV in the searches and then at 540 eV. HSE06, DD-PBE0 and HISS are single points at those structures, at 510 eV. DD-PBE0 has 1/ε∞ = 0.238 of exact exchange, by the film's calculated ε∞, and HISS is a double range-separated hybrid. An even number of electrons was relaxed without spin, and then tested for a lower magnetic state in r²SCAN, but in the hybrids only at saddles with a narrow gap. \"HSE06, relaxed\" is no single point, but has each structure converged again in HSE06. At each charge DFT relaxed starting structures about the site, and for a full shell that stayed there a learned potential proposed more. The lowest form at the site was taken, which needn't be the lowest in the cell. Where hops were searched, it then settled, step by step, into any lower minimum that it reaches with its electrons kept, either over less than 0.2 eV or, if that minimum is no hop away, by a way no higher than its lowest hop. Values are for the settled form unless they say otherwise. H was searched throughout one sphere, of radius 3.5 Å about an O, so its forms lie at different places. At +1 it's a hydroxyl. At −1 it was searched as H⁻ on metal, and separately as a hydroxyl beside two electrons that metals trap within 4.2 Å of the H, and a level takes the lower of those in each method unless it says otherwise. That second search mostly began by drawing two metals together as the O between them made way, or by making room for a lone pair on any Sn, Sb or Ge. It had no learned potential, hops or settling, so how fast its form arises is unknown, and charge 0 wasn't started from it. A formation energy has the Fermi level at the conduction edge, counts O from ½O₂ and H from ½H₂ at rest, and has Kumagai and Oba's correction for a charge's images. A level (q/q′) is the Fermi level at which those charges tie. Levels are counted from the same method's conduction edge in the perfect cell, with its atoms at rest, so a negative one is in the gap and a positive one in the band. That edge is at Γ, from a 2×2×2 mesh. Electrons that spread over more than a quarter of the atoms are the band's, and give no value. Atoms' shares and charges, lengths and harmonic wavenumbers are r²SCAN's. A free energy adds the ideal gas and three modes for each atom that comes or goes, and no other change in the film's vibrations or edges. To see whether the glass itself had relaxed, each full shell's form was undone, with any missing O put back in the best of up to 25 holes. A form one hop away wasn't, and may include such a gain. It's the end of one of the lowest few hops, and others may end lower. A metal counts as bonded to O and to H within 2.65 and 2.45 Å for In. A bond to O is broken or made if it passes that by 0.15 Å on both sides. Coordinates are in Å from the O, the vacant site, the H or the middle of two H.", "film's_making": "The film is modelled by 6 cubic and periodic cells of 150 atoms, with no surface and no hydrogen of their own. They're fully oxidised (In at +3), so no cation dopes them, and they have no carriers. A learned potential cooled each from a melt, at 30 K/ps from 1,900 to 700 K, at no pressure. 6 more of this film's cells were dropped for beginning to crystallise. r²SCAN relaxed the cells to zero pressure, though a cube keeps a shear stress, mostly of 1 to 2 GPa, and aged them: it put a vacancy (neutral, and +2) or a proton at each O, or a hydride beside each metal atom, relaxed, undid that and relaxed again, and kept forms that were over 0.04 eV lower with no O–O or metal–metal bond. A wider search can still find lower ones. A sputtered or ALD film isn't made so, and its structure may differ.", "known_errors": "A random sample of defects was repeated, across some tens of amorphous oxides of In or Sn with various other cations. At the same structures, 34 r²SCAN levels differed in VASP by 0.03 eV, and 70 formation energies by 0.05 (root mean squares; 2 and 4% of the gap). From each method's conduction edge, 136 levels lay on average 0.53 eV higher in r²SCAN than in the RPA with G₀W₀'s edge, and 0.38 higher in HSE06 (20 and 14% of G₀W₀'s gap). DD-PBE0's and HISS's differed from the RPA's by 2 and 4% of it (root mean squares), though their gaps are 19 and 23% wider. None of those was a one-electron level, or that of a hydroxyl's own search. At 16 sites in ten oxides with other cations than In, Ga and Zn, about 50% more starts were added to r²SCAN's search for a hydroxyl at −1. Fourteen kept their energy within 0.05 eV. One came out 0.09 eV higher, and one 0.74 lower, which lowers its level by about a third of r²SCAN's gap. The following tests are of the same methods in amorphous In–Ga–Zn oxides. At 34 sites r²SCAN's search was repeated with twice the effort and another seed. Of their 60 forms, 49 kept their energy within 0.05 eV. Seven came out lower, by up to 0.4 eV (about 30% of r²SCAN's gap), and four higher, by up to 0.75. Forms in five compositions were relaxed again in cells eight times as large, in r²SCAN at the lower cutoff and with no new search. Some bare vacancies then gave their electrons to the band, and fell by 0.4 to 1.5 eV (30% of r²SCAN's gap or more), so the small cell can hold forms that a film wouldn't. They were all three neutral ones whose filled level lay within 0.3 eV of the conduction edge, three of 13 from there to 0.7, and seven of nine at +1 within 0.6, but none of 13 deeper forms. With electrons kept at the defect, 39 levels moved by 0.05 eV (root mean square; 4% of that gap), and 81 formation energies by 0.06, but 20 others, in which more than five atoms move over 0.5 Å, by 0.18 (15%). Those tests were made before the hydroxyl was searched at −1. With about twice the starts its energy stayed within 0.05 eV at 17 of 24 sites, fell at six, by up to 0.3 eV (about 25% of r²SCAN's gap), and rose at one, by 0.4. A site then also starts from the whole cell's other minima, which lowered about one in eight, by a median of 0.3 eV and up to 1.2. Others may be missed by as much. In cells eight times as large, 20 forms with two electrons trapped beside one H were relaxed again too. Five of the nine whose filled level lay over r²SCAN's conduction edge or within 0.3 eV of it gave them to the band, but none of 11 deeper ones. With their electrons kept, their levels moved by 0.05 eV (root mean square; 3% of r²SCAN's gap). With the hydroxyl, 13 r²SCAN levels differed in VASP by 0.02 eV (2% of the gap), and 11 lay on average 0.57 eV over the RPA's, HSE06's 0.36 over, DD-PBE0's 0.04 under and HISS's 0.06 over (19, 12, 1 and 2% of G₀W₀'s gap). The correction for images puts its whole charge at the H, which by a model of two point charges lowers its level by about 0.02 eV.", "lab_check": "Nothing that this method gives for defects in this film has been checked against measurements. Against six measured amorphous oxides with Sn or Mg, HSE06's gaps were on average 31% too narrow, and HISS's and DD-PBE0's 12 and 15% off (root mean squares). What follows is of the same method in oxides of In, Ga and Zn alone. We found no measured thermodynamic level or formation energy of this defect in an amorphous film, so those and their trends with composition are unchecked. r²SCAN and HSE06 make H a shallow donor in crystalline ZnO, In₂O₃ and β-Ga₂O₃, as H or muonium is observed to be, while DD-PBE0 and HISS put its (+1/−1) level 0.3 eV under β-Ga₂O₃'s conduction edge. In dense amorphous InGaZnO₄ each method makes the lowest H⁺ stabler than the lowest H⁻ up to the conduction edge, in all eight cells, and in HSE06 no neutral atom was stable at any of 58 sites, as measured carriers and muons imply. A hydroxyl beside two trapped electrons, which was searched after that check, is stabler than the cell's lowest H⁺ at the edge in one of them in DD-PBE0 and HISS, and in none in r²SCAN or HSE06. With no bar set, H⁻'s filled level there (at the 50 or so sites where it stood out from the valence band) was on average 27% shallower in HSE06 than a measured state that grows with H but may be OH's, and 3 to 6% deeper in HISS and DD-PBE0. Five of hydrogen's harmonic wavenumbers in crystalline ZnO and In₂O₃ were 5.3% from measured ones in r²SCAN (root mean square, with the stretches' anharmonicity taken out), which just misses our bar of 5%. HSE06's gap of amorphous InGaZnO₄ is 21% under measured ones, and DD-PBE0's and HISS's are 8 to 9% over.", "cell": {"atoms": "In60 O90", "side_Å": 12.55, "film's_density_g/cm³": 7.01}, "site": "cell 3, site 67, an O that was chosen at random, apart from its cell's others", "cell's_gap_eV": {"r²SCAN": 1.03, "HSE06": 1.96, "DD-PBE0": 2.54, "HISS": 2.91, "HSE06, relaxed": 2.03}, "calculated_static_permittivity_in_the_correction": 16.6, "charges": [{"charge": "+1", "starting_structures": "51, of which 7 went to another place or bonding", "hydrogen_is": "a hydroxyl", "hydrogen": [{"nearest_O_Å": 0.998, "next_O_Å": 1.73, "between_those_O_Å": 2.72, "nearest_O's_metals": "In at 2.15 Å (6 O), In at 2.23 Å (5 O), In at 2.24 Å (6 O)", "Bader_charge_e": 0.61}], "from_the_chosen_site_Å": 3.85, "film's_change": {"furthest_move": "In by 0.77 Å", "move_over_0.5_Å": "1 In", "bonds_broken": "1 In–O", "bonds_made": "4 In–O"}, "atoms_within_3.5_Å_xyz": "H 0.00 0.00 0.00; O -0.27 0.96 -0.02; O 0.40 -1.65 0.33; In 1.36 1.66 1.33; In -0.42 -2.00 -1.50; O 0.54 -0.30 -2.51; In -1.85 1.13 1.43; O 2.58 0.47 -0.04; In -0.39 1.76 -2.11; O -2.03 -1.06 1.85; In 2.54 -1.81 0.24; O -0.20 1.39 2.85; In -0.30 -2.31 2.28; O -2.52 -1.60 -1.52; O -3.36 0.63 -0.05; In 2.64 0.29 -2.26", "H's_wavenumbers_cm⁻¹": [3074, 1149, 982], "formation_energy_eV": {"r²SCAN": -1.27, "HSE06": -1.04, "DD-PBE0": -0.8, "HISS": -0.53, "HSE06, relaxed": -1.0}, "of_which_the_images'_correction_in_r²SCAN_eV": 0.07, "to_add_for_a_free_energy_eV": {"for its H, against 0.05 bar of H₂": {"100 °C": 0.44}}}, {"charge": "0", "searched_without": "any start from the hydroxyl beside trapped electrons, which with one electron may be a form too, and the lowest", "starting_structures": "2, of which 1 trapped their charge elsewhere in the film and 1 gave electrons to the conduction band", "no_form": "r²SCAN found none here, and the hybrids weren't tried."}, {"charge": "−1", "searched_as": "H⁻ on metal", "starting_structures": "45, of which 5 went to another place or bonding and 14 gave electrons to the conduction band", "hydrogen_is": "H on metal", "hydrogen": [{"nearest_O_Å": 2.475, "its_metals": "In at 1.87 Å (4 O), In at 2.00 Å (5 O), In at 2.45 Å (6 O)", "Bader_charge_e": -0.48}], "from_the_chosen_site_Å": 1.23, "film's_change": {"furthest_move": "O by 1.49 Å", "move_over_0.5_Å": "2 O", "bonds_broken": "1 In–O", "bonds_made": "1 In–O"}, "atoms_within_3.5_Å_xyz": "H 0.00 0.00 0.00; In -0.58 -1.77 0.12; In -0.40 1.68 1.01; In -0.86 0.80 -2.15; O 1.15 1.47 -1.63; O -1.93 1.67 -0.42; O 1.74 1.52 1.26; O -0.78 -1.54 -1.98; In 2.64 0.46 -0.49; O -0.58 0.28 2.71; O 0.85 -2.23 1.52; O -2.44 -1.17 0.95; O 2.26 -1.66 -1.16", "H's_wavenumbers_cm⁻¹": [1486, 890, 741], "highest_filled_Kohn–Sham_level_with_over_8%_on_H,_where_near_or_over_the_valence_edge_eV": {"r²SCAN": -0.87, "HSE06": -1.61, "DD-PBE0": -2.18, "HISS": -2.44, "HSE06, relaxed": -1.65}, "formation_energy_eV": {"r²SCAN": 1.89, "HSE06": 1.88, "DD-PBE0": 1.61, "HISS": 1.58, "HSE06, relaxed": 1.84}, "of_which_the_images'_correction_in_r²SCAN_eV": 0.06, "to_add_for_a_free_energy_eV": {"for its H, against 0.05 bar of H₂": {"100 °C": 0.31}}}, {"charge": "−1", "searched_as": "a hydroxyl beside two trapped electrons", "starting_structures": "92, of which 72 gave electrons to the conduction band and 4 went to another place or bonding", "hydrogen_is": "a hydroxyl", "hydrogen": [{"nearest_O_Å": 0.984, "next_O_Å": 1.62, "between_those_O_Å": 2.51, "nearest_O's_metals": "In at 2.18 Å (6 O), In at 2.23 Å (7 O), In at 2.24 Å (6 O)", "Bader_charge_e": 0.58}], "trapped_electrons": {"of_the_highest_filled_level": "In with 4 O has 20% (and gains 0.61 e), In with 5 O has 14% (and gains 0.46 e)", "closest_of_those_metals": "In–In at 2.82 Å, against 3.45 in the perfect film"}, "from_the_chosen_site_Å": 2.59, "film's_change": {"furthest_move": "O by 1.88 Å", "move_over_0.5_Å": "4 O", "bonds_broken": "3 In–O", "bonds_made": "5 In–O"}, "atoms_within_3.5_Å_xyz": "H 0.00 0.00 0.00; O 0.82 0.44 -0.30; O -0.67 -1.21 0.85; In 1.75 -1.10 1.01; O -1.55 1.45 -1.07; In -2.09 -0.87 -0.86; In 0.11 2.48 -0.03; In 1.15 -0.49 -2.31; In -1.33 0.14 2.35; O 0.90 -0.02 2.74; O -1.25 2.21 1.57; O -0.97 -0.69 -2.79; O -3.07 0.04 0.95; O 2.81 -1.03 -1.22", "H's_wavenumbers_cm⁻¹": [3289, 1050, 939], "trapped_electrons'_Kohn–Sham_level_eV": {"r²SCAN": 0.04, "HSE06": -0.42, "DD-PBE0": -0.98, "HISS": -0.9}, "formation_energy_eV": {"r²SCAN": 1.52, "HSE06": 1.47, "DD-PBE0": 1.21, "HISS": 1.34}, "of_which_the_images'_correction_in_r²SCAN_eV": 0.03, "to_add_for_a_free_energy_eV": {"for its H, against 0.05 bar of H₂": {"100 °C": 0.44}}, "relaxed_at_+1,_in_r²SCAN_at_the_lower_cutoff": {"over_the_form_given_at_+1_eV": 0.69, "film's_furthest_atom_from_its_first_place_Å": 0.64}}], "level_(+1/−1)_from_the_conduction_edge_eV": {"r²SCAN": 1.4, "HSE06": 1.26, "DD-PBE0": 1.0, "HISS": 0.93}, "that_level_with_each_form_at_−1_eV": {"searched as H⁻ on metal": {"r²SCAN": 1.58, "HSE06": 1.46, "DD-PBE0": 1.21, "HISS": 1.05, "HSE06, relaxed": 1.42}, "searched as a hydroxyl beside two trapped electrons": {"r²SCAN": 1.4, "HSE06": 1.26, "DD-PBE0": 1.0, "HISS": 0.93}}, "stable_charge_at_the_conduction_edge,_before_any_hop": {"r²SCAN": "+1", "HSE06": "+1", "DD-PBE0": "+1", "HISS": "+1"}, "those_methods_agree_on_it": true, "notes": ["At charge +1, it settled outside the places or the bonding that were searched, and the values are for where it went.", "In the second form at −1, in r²SCAN, the highest filled level lies over the conduction edge or within 0.3 eV of it, so in a larger cell the band may take its electrons.", "In the second form at −1, relaxing in HSE06 led to another structure, with a move of 0.6 Å, so that has no value."], "note_on_the_runs": "A run of rough relaxations has up to four, with the time of all and the steps of the longest.", "run_times": ["rough r²SCAN relaxations of a search, in our DFT code, 58 runs (150 to 151 atoms): 38 to 1,114 s each on 4 vCPUs (AMD EPYC, Intel Xeon).", "relaxations with a learned potential, and not DFT, 2 runs (151 atoms): 4 to 7 s each on one shared H100.", "r²SCAN relaxation and single point, in our DFT code, 5 runs (150 to 151 atoms): 164 to 759 s each on 8 vCPUs (AMD EPYC, Intel Xeon).", "single points in HSE06, DD-PBE0, HISS, with the search for lower states, in our DFT code, 4 runs (150 to 151 atoms): 38 to 45 s each on one H100.", "HSE06 relaxation and single point, in our DFT code, 4 runs (150 to 151 atoms): 18 to 24 s each on one H100.", "r²SCAN force constants by finite differences, in our DFT code, 3 runs (151 atoms): 154 to 280 s each on 8 vCPUs (AMD EPYC).", "the molecule H₂ in each method, in our DFT code (2 atoms): 105 s on 8 vCPUs (AMD EPYC).", "single points in r²SCAN, HSE06, DD-PBE0, HISS, with the search for lower states, in our DFT code (150 atoms): 2,017 s on 32 vCPUs (AMD EPYC).", "single points in HSE06, with the search for lower states, in our DFT code (150 atoms): 684 s on 32 vCPUs (AMD EPYC)."]}